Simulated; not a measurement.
{"formula": "ErMn6Sn6", "space_group": "P6/mmm", "property": "electric field gradients and quadrupole couplings", "method": {"name": "r²SCAN", "program": "our DFT code", "known_error": "In our tests on 74 crystals, none a known magnet or with a U, 83 quadrupole couplings lay typically 10% from the measured ones, but small ones can be far off, and in four salts with nearly degenerate d orbitals Fe's Mössbauer splittings were mostly 1.6 to 3 times too large."}, "notes": ["The gradients are for atoms at rest. Vzz is the tensor's principal value of largest size. A coupling is the size of eQVzz/h, for the isotope's tabulated quadrupole moment Q (Stone, IAEA, INDC(NDS)-0833, 2021). A site's number counts its element's sites in the structure's order.", "Spin–orbit coupling is left out, which can move the gradients at and beside Sn. In our tests it moved some heavy elements' by next to nothing, and Bi's in Bi₂Se₃ by over half.", "In our tests on five metals of lanthanides with 4f in the core, each relaxed in both codes, our DFT code's and VASP's gradients at atoms other than the lanthanide and Pt differed by up to a quarter, and small ones and their asymmetries by more.", "Any hyperfine field from the 4f moments of Er is left out.", "The remaining notes are on the crystal's structure and ground state.", "Er is calculated as trivalent, with its 4f electrons held in the core, so their moment and levels are left out. Its PAW file is pslibrary's, regenerated with an added f projector that was set by agreement with VASP.", "The ground state's values with spin–orbit coupling are our DFT code's without it, plus the changes that VASP finds in r²SCAN, since our DFT code can't add it with our PAW files that hold 4f electrons in the core.", "r²SCAN can give a metal moments that are too large, or that the real one lacks, and can choose the wrong order.", "r²SCAN's large moments on Mn made several metals' volumes over 5% too large in our tests."], "caution": "Some of these results are doubtful; see the notes after them.", "values": {"sites": {"Er": {"Vzz_1e21_V_per_m2": null}, "Mn": {"Vzz_1e21_V_per_m2": -3.93, "asymmetry": 0.56, "isotope": "55Mn", "quadrupole_coupling_size_MHz": 31.3, "highest_NQR_line_MHz": 8.91}, "Sn1": {"Vzz_1e21_V_per_m2": -12.1, "asymmetry": 0.04}, "Sn2": {"Vzz_1e21_V_per_m2": -19.5, "asymmetry": 0.11}, "Sn3": {"Vzz_1e21_V_per_m2": -2.7, "asymmetry": 0.62}}}, "structure": {"cell": {"a": 5.632, "c": 9.073}, "sites": [["Er", "1a", 0, 0, 0], ["Mn", "6i", 0.5, 0, 0.2468], ["Sn", "2c", "1/3", "2/3", 0], ["Sn", "2d", "1/3", "2/3", 0.5], ["Sn", "2e", 0, 0, 0.3376]], "relaxed_in": "r²SCAN", "starting_structure": "a calculated one from the Materials Project"}, "ground_state": {"method": "r²SCAN", "program": "our DFT code", "energy_above_hull_meV_per_atom": 1, "magnetic_order_without_4f_moments": "antiferromagnetic"}, "notes_on_the_results": {"notes": ["In 10²¹ V/m², Vzz comes out as +1.95 (asymmetry 0.93) at Er. That isn't given as a value, since the 4f electrons are frozen as a round shell, which leaves out their own gradient.", "By Löwdin's projections, Mn's d orbitals hold 5.73 electrons, and dxy + dx²−y² − (dxz + dyz)/2 − dz² is −0.13, with z along the axis of Vzz. These counts move charge from anions to cations, so they compare only between sites with like neighbours, and to about 0.03 electron. A positive imbalance makes Vzz more positive, but uneven p orbitals, which aren't counted, often outweigh it.", "At Sn1, Sn2 and Sn3, a coarser mesh of k-points may change the gradient by up to a quarter, or by 0.04 × 10²¹ V/m² where it is small.", "The gradients are those of the magnetic state, whose order, uneven filling of the orbitals or slight distortion can give a site a gradient or an asymmetry that the structure's symmetry forbids. Where it makes a site's atoms differ, the largest is given. Vzz runs from −3.93 to −2.76 at Mn. An NQR line leaves out the hyperfine field of that order, which would split it.", "Where the asymmetry is near 1, Vzz's sign and axis say little.", "The remaining notes are on the crystal's structure and ground state.", "In its magnetic order, a distortion strains the crystal by up to 0.5% and shifts atoms by up to 0.03 Å, which is averaged out in the structure that is given."]}, "run_times": {"this_property": ["Our DFT code, r²SCAN single point with electric field gradients, 2 runs (26 atoms, spin-polarised): 2.2 min (120 k-points) and 2.5 min (243 k-points) on 16 vCPUs (AMD EPYC).", "Our DFT code, r²SCAN single point (26 atoms, 300 k-points, spin-polarised): 5.0 min on 16 vCPUs (AMD EPYC).", "Together these used 2.6 vCPU-hours."]}}